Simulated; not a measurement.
{"formula": "YTaPd6", "space_group": "P4/mmm", "property": "Bader charges", "method": {"name": "r²SCAN, with Bader's analysis of the density", "program": "our DFT code", "known_error": "In our tests on over 100 crystals, our DFT code's and VASP's mean charges of an element differed by 0.01 e in the median, and by about 0.3 e at most, in perchlorates, where our DFT code's match a calculation with all the electrons."}, "notes": ["Sites are numbered by element in the order of the structure's list, and are given only where an element's atoms differ by 0.05 e or more.", "A Bader charge is not an oxidation state: in a salt it's usually smaller, and in an alloy it also counts how the atoms share the space.", "Our own script averages the atoms' charges, and gives any maximum of the density on a bond between two like atoms of a non-metal or metalloid to those atoms.", "Electrons between the atoms, as in an electride, count as an atom's unless the density has a maximum there.", "The values leave out spin–orbit coupling."], "values": {"mean_charges_e": {"Y": 1.73, "Ta": 1.59, "Pd": -0.55}, "charges_of_unlike_sites_e": {"Pd1": -0.65, "Pd2": -0.45, "Pd3": -0.55}, "mean_basin_volumes_Å3": {"Y": 13.1, "Ta": 13.1, "Pd": 17.1}}, "structure": {"cell": {"a": 4.007, "c": 8.039}, "sites": [["Y", "1a", 0, 0, 0], ["Ta", "1b", 0, 0, 0.5], ["Pd", "1c", 0.5, 0.5, 0], ["Pd", "1d", 0.5, 0.5, 0.5], ["Pd", "4i", 0, 0.5, 0.2664]], "relaxed_in": "r²SCAN", "starting_structure": "a calculated one from the Alexandria database"}, "ground_state": {"method": "r²SCAN", "program": "our DFT code", "energy_above_hull_meV_per_atom": 18, "magnetic_order": "none"}, "run_times": {"this_property": ["Our DFT code, r²SCAN single point with Bader charges (8 atoms, 648 k-points): 20 s on 4 vCPUs (AMD EPYC)."]}}